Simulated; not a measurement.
{"formula": "RbLiCaI4", "space_group": "P2_1/m", "property": "relaxed structure and formation energy", "method": {"name": "r²SCAN+rVV10", "program": "our DFT code"}, "notes": ["A learned potential took the relaxation's first steps, and DFT finished it. No distortion of lower symmetry was looked for, except any that an order of spins or orbitals brings, so the crystal may be unstable against one.", "The values with spin–orbit coupling rest on a further run, with no atom moved. All the others leave it out. In our tests on six compounds, our DFT code and VASP differed by 0.01 eV per atom on average in the coupling's effect on the formation energy.", "The hull is built from a list of measured and predicted phases of these elements, in the same method. Most of those were relaxed by a learned potential and then loosely by DFT, which in a few left the potential's cell as it was.", "A label such as I1 counts that element's sites, in the structure's order.", "The formation energy is relative to bcc Rb, bcc Li, fcc Ca and solid I₂.", "Our list of phases has no other structure of this formula, so none was compared.", "The gap of a halide in r²SCAN+rVV10 is typically 25 to 35% too narrow, by our tests.", "With spin–orbit coupling a gap in r²SCAN+rVV10 is usually too narrow, so it needn't be nearer the real one than the gap without."], "values": {"formation_energy_eV_per_atom": -1.633, "energy_above_hull_meV_per_atom": 57, "cohesive_energy_eV_per_atom": 3.13, "band_gap_eV": 3.99, "gap_is_direct": false, "least_direct_gap_eV": 4.11, "density_g_per_cm3": 3.96, "volume_Å3_per_atom": 38.37, "magnetic_order": "none", "formation_energy_with_spin_orbit_eV_per_atom": -1.617, "band_gap_with_spin_orbit_eV": 3.75, "least_direct_gap_with_spin_orbit_eV": 3.88, "dimensions_of_bonding": 3, "is_polar": false, "nearest_neighbours_Å": {"Li–I": 2.64, "Ca–I": 3.08, "Rb–I": 3.48}, "neighbours": {"Rb": "8 I at 3.48 to 4.25 Å and 1 Li at 4.02 Å [1 more I at 4.51 Å]", "Li": "4 I (1 at 2.64, 1 at 2.66 and 2 at 2.72 Å) [LiI₄ tetrahedron, angles 97 to 115°]", "Ca": "6 I at 3.08 to 3.29 Å [CaI₆ trigonal prism]", "I1": "1 Li at 2.64 Å, 1 Ca at 3.08 Å and 1 Rb at 3.48 Å", "I2": "1 Li at 2.66 Å, 1 Ca at 3.21 Å and 3 Rb (1 at 3.65 and 2 at 4.25 Å)", "I3": "1 Li at 2.72 Å, 2 Ca at 3.19 and 3.29 Å and 2 Rb at 3.71 and 3.85 Å"}, "shortest_distances_of_other_pairs_Å": {"Li–Ca": 3.8}, "lowest_mixture_of_other_formulas": [{"formula": "RbCaI3", "space_group": "Pnma", "share_of_atoms": 0.714, "formation_energy_eV_per_atom": -1.82, "structure_is_from": "the Materials Project"}, {"formula": "LiI", "space_group": "Fm-3m", "share_of_atoms": 0.286, "formation_energy_eV_per_atom": -1.365, "structure_is_from": "the Materials Project"}], "energy_above_that_mixture_meV_per_atom": 57}, "structure": {"cell": {"a": 7.377, "b": 7.933, "c": 9.724, "beta": 109.26}, "sites": [["Rb", "2e", 0.2176, 0.25, 0.0497], ["Li", "2e", 0.7691, 0.25, 0.677], ["Ca", "2e", 0.2239, 0.25, 0.5565], ["I", "2e", 0.5323, 0.25, 0.4062], ["I", "2e", 0.5711, 0.25, 0.8613], ["I", "4f", 0.024, 0.5072, 0.7143]], "relaxed_in": "r²SCAN+rVV10", "before_relaxation": {"source": "a calculated one from the Alexandria database", "space_group": "P2_1/m", "cell": {"a": 7.623, "b": 8.158, "c": 9.979, "beta": 108.7}, "sites": [["Rb", "2e", 0.2347, 0.25, 0.0495], ["Li", "2e", 0.7611, 0.25, 0.6685], ["Ca", "2e", 0.215, 0.25, 0.5528], ["I", "2e", 0.5177, 0.25, 0.4073], ["I", "2e", 0.5539, 0.25, 0.8437], ["I", "4f", 0.0153, 0.5027, 0.7082]]}}, "notes_on_the_results": {"notes": ["Through its 4 I, Li shares edges with 2 Ca, and corners with 2 Ca. Through its 6 I, Ca shares edges with 2 Li and 2 Ca, and corners with 2 Li. That count leaves out Rb.", "No moments survive from a start with parallel spins.", "The band gap is indirect, from Γ to the zone-boundary point k = (0.5, 0, 0). The least direct gap lies at Γ. Here k is in the reciprocal axes of the conventional cell."], "on_the_method": {"known_error": "On compounds with a large volume per atom in our tests, it missed measured formation enthalpies by 0.06 eV per atom and volumes by 1.7% on average. Its competing phases and elements may have used any of our builds. Put on one zero, their energies agreed within 0.13 meV per atom in nine of ten, but about one magnetic run in fifty ended in another state."}}, "run_times": {"relaxation_and_ground_state": ["The learned potential PET-MAD, first guess at the structure, which DFT may not use (14 atoms): 12 s on 4 vCPUs (AMD EPYC).", "Our DFT code, r²SCAN+rVV10 single point (14 atoms, 3×3×3 k-mesh, spin-polarised): 11 s on 16 vCPUs (Intel Xeon).", "Our DFT code, r²SCAN+rVV10 single point (14 atoms, 18 k-points): 26 s on 4 vCPUs (Intel Xeon).", "Our DFT code, r²SCAN+rVV10 relaxation, 2 runs (14 atoms): 18 s (3×3×3 k-mesh, 7 steps) and 22 s (72 k-points, 2 steps) on 16 vCPUs (Intel Xeon).", "Our DFT code, r²SCAN+rVV10 single point with band energies, 2 runs (14 atoms, 3×3×3 k-mesh): 5 s (bands at 10 k-points) and 21 s (bands at 56 k-points) on 16 vCPUs.", "Our DFT code, r²SCAN+rVV10+SOC single point with band energies, 2 runs (14 atoms, 18 k-points): 26 s (bands at 12 k-points) and 34 s (with a search for the band edges over many further k-points) on 16 vCPUs (Intel Xeon).", "Together these used 39 vCPU-minutes."]}}